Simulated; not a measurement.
{"material": "amorphous Hf₀.₉Al₀.₁O₁.₆₇N₀.₁₉ on GaN", "family": "amorphous insulators on GaN and silicon carbide", "design": {"channel": "GaN", "host": "Hf", "guest": "Al", "share": 0.1, "nitrogen": 0.1}, "what": "one periodic stack of amorphous Hf₀.₉Al₀.₁O₁.₆₇N₀.₁₉ and GaN(0001), with two interfaces", "formula": "Al4Ga120Hf34H18N128O71", "method": "Quenched from the melt with the learned potential PET-MAD, and partly relaxed in r²SCAN with the channel's inner planes held. The barriers use this stack's line-up, HSE06 edges for the channel, and dielectric-dependent PBE0 edges for the vibrating glass. The channel is two mirrored halves, whose backs are capped with hydrogen and face each other across a gap.", "check_against_measurements": {"summary": "Barriers for holes were compared with 18 photoemission values from three groups, mostly of simple oxides on GaN. A change of insulator within one group's values was 0.63 eV off, against 1.03 eV for predicting no change, but among the metal oxides alone it was hardly better than predicting no change. Barriers for electrons failed the same check (1.6 eV off, no better than no change), and oxynitrides, the interface's own dipole and the other properties are unchecked.", "properties": {"barrier for holes": {"bar": "missed, with an error in a change of 0.63 eV, where 0.5 was allowed and predicting no change gives 1.03", "least_change_taken_as_resolved": "0.65 eV"}}, "failed": {"barrier for electrons": "an error in a change of 1.63 eV, against a bar of 0.50 and 1.60 for predicting no change"}}, "known_limit": "Against 12 measured cases on GaN and SiC, ten of this method's conduction edges were within about 0.8 eV, as often high as low. MgO's was about 3 eV too low, and that of an oxide of Al and Ti 1.5 eV too high. So a change in the barrier for electrons between insulators was no better than predicting none.", "caveats": ["By our own rule, a cell is partly crystallised if its cations' strongest Bragg peak is over half a perfect crystal's. Glassy ones have 0.15 to 0.4 of it, and some lie between.", "The hybrid's gaps of these glasses can miss those of real films by about 2 eV either way. Silica's is 9.9 eV against a measured 8.9 (Afanas'ev and Stesmans, 2000), and MgO's barriers on GaN are 2.3 eV for holes and 0.1 for electrons, against a measured 1.2 and 2.8 (Supardan and colleagues, 2019)."], "against_photoemission": "This very pair wasn't compared. In the check's HfO₂ on GaN, the barrier for holes is 0.31 eV above the median of 2 series of measurements (whose values span 1.3 eV). Nitrogen moves the valence edge, and this design may miss by another amount.", "quench_ps": 13.8, "partly_crystallised": false, "strongest_bragg_peak_of_the_cations": 0.262, "barriers_ev": {"electrons": 1.421, "holes": 0.938}, "r2scan_gap_at_one_k_point_ev": 1.903, "largest_force_left_ev_angstrom": 0.13, "structure_from_learned_potential": {"lattice_angstrom": [[9.567, 5.524, 0.0], [-9.567, 5.524, 0.0], [0.0, 0.0, 44.88]], "sites_fractional": [["Ga", 0.0038, 0.4957, 0.6271], ["Ga", 0.1681, 0.8347, 0.6291], ["Ga", 0.9984, 0.9963, 0.6252], ["Ga", 0.1658, 0.3309, 0.6245], ["Ga", 0.3331, 0.6675, 0.6275], ["Ga", 0.333, 0.164, 0.6229], ["Ga", 0.5047, 0.4971, 0.625], ["Ga", 0.6687, 0.8299, 0.6248], ["Ga", 0.5052, 0.0013, 0.6255], ["Ga", 0.6645, 0.3265, 0.6225], ["Ga", 0.8398, 0.6664, 0.6263], ["Ga", 0.8357, 0.1673, 0.6254], ["N", 0.1674, 0.6665, 0.6126], ["N", 0.3351, 0.9966, 0.612], ["N", 0.1658, 0.1646, 0.6101], ["N", 0.3371, 0.5016, 0.6134], ["N", 0.5001, 0.8301, 0.6118], ["N", 0.4989, 0.3321, 0.6094], ["N", 0.6701, 0.6638, 0.6111], ["N", 0.8324, 0.9976, 0.6113], ["N", 0.6681, 0.1624, 0.6091], ["N", 0.8365, 0.4968, 0.6126], ["N", 0.0039, 0.8322, 0.6114], ["N", 0.0031, 0.3342, 0.61], ["Ga", 0.1666, 0.6669, 0.5686], ["Ga", 0.3332, 0.9985, 0.5679], ["Ga", 0.1661, 0.1664, 0.567], ["Ga", 0.3339, 0.5007, 0.5682], ["Ga", 0.4997, 0.8328, 0.5679], ["Ga", 0.4997, 0.3334, 0.5665], ["Ga", 0.6675, 0.6663, 0.5675], ["Ga", 0.8334, 0.0001, 0.5676], ["Ga", 0.6668, 0.1655, 0.5667], ["Ga", 0.8347, 0.5, 0.568], ["Ga", 0.0012, 0.8333, 0.5679], ["Ga", 0.0001, 0.3338, 0.5672], ["N", 0.0, 0.5, 0.553], ["N", 0.1667, 0.8333, 0.553], ["N", 0.0, 0.0, 0.553], ["N", 0.1667, 0.3333, 0.553], ["N", 0.3333, 0.6667, 0.553], ["N", 0.3333, 0.1667, 0.553], ["N", 0.5, 0.5, 0.553], ["N", 0.6667, 0.8333, 0.553], ["N", 0.5, 0.0, 0.553], ["N", 0.6667, 0.3333, 0.553], ["N", 0.8333, 0.6667, 0.553], ["N", 0.8333, 0.1667, 0.553], ["Ga", 0.0, 0.5, 0.5094], ["Ga", 0.1667, 0.8333, 0.5094], ["Ga", 0.0, 0.0, 0.5094], ["Ga", 0.1667, 0.3333, 0.5094], ["Ga", 0.3333, 0.6667, 0.5094], ["Ga", 0.3333, 0.1667, 0.5094], ["Ga", 0.5, 0.5, 0.5094], ["Ga", 0.6667, 0.8333, 0.5094], ["Ga", 0.5, 0.0, 0.5094], ["Ga", 0.6667, 0.3333, 0.5094], ["Ga", 0.8333, 0.6667, 0.5094], ["Ga", 0.8333, 0.1667, 0.5094], ["N", 0.1667, 0.6667, 0.4952], ["N", 0.3333, 1.0, 0.4952], ["N", 0.1667, 0.1667, 0.4952], ["N", 0.3333, 0.5, 0.4952], ["N", 0.5, 0.8333, 0.4952], ["N", 0.5, 0.3333, 0.4952], ["N", 0.6667, 0.6667, 0.4952], ["N", 0.8333, 1.0, 0.4952], ["N", 0.6667, 0.1667, 0.4952], ["N", 0.8333, 0.5, 0.4952], ["N", 0.0, 0.8333, 0.4952], ["N", 1.0, 0.3333, 0.4952], ["Ga", 0.1667, 0.6667, 0.4516], ["Ga", 0.3333, 1.0, 0.4516], ["Ga", 0.1667, 0.1667, 0.4516], ["Ga", 0.3333, 0.5, 0.4516], ["Ga", 0.5, 0.8333, 0.4516], ["Ga", 0.5, 0.3333, 0.4516], ["Ga", 0.6667, 0.6667, 0.4516], ["Ga", 0.8333, 1.0, 0.4516], ["Ga", 0.6667, 0.1667, 0.4516], ["Ga", 0.8333, 0.5, 0.4516], ["Ga", 0.0, 0.8333, 0.4516], ["Ga", 1.0, 0.3333, 0.4516], ["N", 0.0, 0.5, 0.4373], ["N", 0.1667, 0.8333, 0.4373], ["N", 0.0, 0.0, 0.4373], ["N", 0.1667, 0.3333, 0.4373], ["N", 0.3333, 0.6667, 0.4373], ["N", 0.3333, 0.1667, 0.4373], ["N", 0.5, 0.5, 0.4373], ["N", 0.6667, 0.8333, 0.4373], ["N", 0.5, 0.0, 0.4373], ["N", 0.6667, 0.3333, 0.4373], ["N", 0.8333, 0.6667, 0.4373], ["N", 0.8333, 0.1667, 0.4373], ["Ga", 0.0, 0.5, 0.3937], ["Ga", 0.1667, 0.8333, 0.3937], ["Ga", 0.0, 0.0, 0.3937], ["Ga", 0.1667, 0.3333, 0.3937], ["Ga", 0.3333, 0.6667, 0.3937], ["Ga", 0.3333, 0.1667, 0.3937], ["Ga", 0.5, 0.5, 0.3937], ["Ga", 0.6667, 0.8333, 0.3937], ["Ga", 0.5, 0.0, 0.3937], ["Ga", 0.6667, 0.3333, 0.3937], ["Ga", 0.8333, 0.6667, 0.3937], ["Ga", 0.8333, 0.1667, 0.3937], ["N", 0.1667, 0.6667, 0.3794], ["N", 0.3333, 1.0, 0.3794], ["N", 0.1667, 0.1667, 0.3794], ["N", 0.3333, 0.5, 0.3794], ["N", 0.5, 0.8333, 0.3794], ["N", 0.5, 0.3333, 0.3794], ["N", 0.6667, 0.6667, 0.3794], ["N", 0.8333, 1.0, 0.3794], ["N", 0.6667, 0.1667, 0.3794], ["N", 0.8333, 0.5, 0.3794], ["N", 0.0, 0.8333, 0.3794], ["N", 1.0, 0.3333, 0.3794], ["H", 0.3333, 1.0, 0.3567], ["H", 0.1667, 0.1667, 0.3567], ["H", 0.3333, 0.5, 0.3567], ["H", 0.5, 0.8333, 0.3567], ["H", 0.6667, 0.6667, 0.3567], ["H", 0.6667, 0.1667, 0.3567], ["H", 0.8333, 0.5, 0.3567], ["H", 0.0, 0.8333, 0.3567], ["H", 1.0, 0.3333, 0.3567], ["Ga", 0.003, 0.5058, 0.0031], ["Ga", 0.1653, 0.8385, 0.0034], ["Ga", 0.9987, 0.003, 0.9967], ["Ga", 0.1638, 0.3367, 0.9996], ["Ga", 0.3368, 0.6688, 0.9972], ["Ga", 0.3331, 0.1713, 0.0008], ["Ga", 0.4999, 0.5016, 0.9998], ["Ga", 0.6696, 0.8344, 0.9999], ["Ga", 0.4935, 0.9966, 0.9997], ["Ga", 0.6656, 0.3314, 0.0005], ["Ga", 0.8319, 0.6645, 0.004], ["Ga", 0.8316, 0.1687, 0.0002], ["N", 0.1737, 0.673, 0.0144], ["N", 0.3334, 0.0045, 0.0151], ["N", 0.1643, 0.1696, 0.0131], ["N", 0.3321, 0.5021, 0.0136], ["N", 0.5003, 0.8332, 0.0131], ["N", 0.501, 0.3358, 0.0147], ["N", 0.6648, 0.6662, 0.0155], ["N", 0.8345, 0.004, 0.0134], ["N", 0.6623, 0.1626, 0.0141], ["N", 0.8315, 0.4959, 0.0158], ["N", 0.9968, 0.8376, 0.0151], ["N", 0.9979, 0.3346, 0.0146], ["Ga", 0.169, 0.6677, 0.0581], ["Ga", 0.3344, 0.0014, 0.0583], ["Ga", 0.1658, 0.1667, 0.0572], ["Ga", 0.3333, 0.5006, 0.0573], ["Ga", 0.4999, 0.8329, 0.0572], ["Ga", 0.5003, 0.334, 0.0579], ["Ga", 0.6656, 0.6664, 0.0584], ["Ga", 0.834, 0.0004, 0.0572], ["Ga", 0.6662, 0.1659, 0.0577], ["Ga", 0.8326, 0.4987, 0.0588], ["Ga", 0.9995, 0.835, 0.0583], ["Ga", 0.9998, 0.3328, 0.0581], ["N", 0.0, 0.5, 0.0721], ["N", 0.1667, 0.8333, 0.0721], ["N", 0.0, 0.0, 0.0721], ["N", 0.1667, 0.3333, 0.0721], ["N", 0.3333, 0.6667, 0.0721], ["N", 0.3333, 0.1667, 0.0721], ["N", 0.5, 0.5, 0.0721], ["N", 0.6667, 0.8333, 0.0721], ["N", 0.5, 0.0, 0.0721], ["N", 0.6667, 0.3333, 0.0721], ["N", 0.8333, 0.6667, 0.0721], ["N", 0.8333, 0.1667, 0.0721], ["Ga", 0.0, 0.5, 0.1157], ["Ga", 0.1667, 0.8333, 0.1157], ["Ga", 0.0, 0.0, 0.1157], ["Ga", 0.1667, 0.3333, 0.1157], ["Ga", 0.3333, 0.6667, 0.1157], ["Ga", 0.3333, 0.1667, 0.1157], ["Ga", 0.5, 0.5, 0.1157], ["Ga", 0.6667, 0.8333, 0.1157], ["Ga", 0.5, 0.0, 0.1157], ["Ga", 0.6667, 0.3333, 0.1157], ["Ga", 0.8333, 0.6667, 0.1157], ["Ga", 0.8333, 0.1667, 0.1157], ["N", 0.1667, 0.6667, 0.13], ["N", 0.3333, 1.0, 0.13], ["N", 0.1667, 0.1667, 0.13], ["N", 0.3333, 0.5, 0.13], ["N", 0.5, 0.8333, 0.13], ["N", 0.5, 0.3333, 0.13], ["N", 0.6667, 0.6667, 0.13], ["N", 0.8333, 1.0, 0.13], ["N", 0.6667, 0.1667, 0.13], ["N", 0.8333, 0.5, 0.13], ["N", 0.0, 0.8333, 0.13], ["N", 1.0, 0.3333, 0.13], ["Ga", 0.1667, 0.6667, 0.1736], ["Ga", 0.3333, 1.0, 0.1736], ["Ga", 0.1667, 0.1667, 0.1736], ["Ga", 0.3333, 0.5, 0.1736], ["Ga", 0.5, 0.8333, 0.1736], ["Ga", 0.5, 0.3333, 0.1736], ["Ga", 0.6667, 0.6667, 0.1736], ["Ga", 0.8333, 1.0, 0.1736], ["Ga", 0.6667, 0.1667, 0.1736], ["Ga", 0.8333, 0.5, 0.1736], ["Ga", 0.0, 0.8333, 0.1736], ["Ga", 1.0, 0.3333, 0.1736], ["N", 0.0, 0.5, 0.1879], ["N", 0.1667, 0.8333, 0.1879], ["N", 0.0, 0.0, 0.1879], ["N", 0.1667, 0.3333, 0.1879], ["N", 0.3333, 0.6667, 0.1879], ["N", 0.3333, 0.1667, 0.1879], ["N", 0.5, 0.5, 0.1879], ["N", 0.6667, 0.8333, 0.1879], ["N", 0.5, 0.0, 0.1879], ["N", 0.6667, 0.3333, 0.1879], ["N", 0.8333, 0.6667, 0.1879], ["N", 0.8333, 0.1667, 0.1879], ["Ga", 0.0, 0.5, 0.2315], ["Ga", 0.1667, 0.8333, 0.2315], ["Ga", 0.0, 0.0, 0.2315], ["Ga", 0.1667, 0.3333, 0.2315], ["Ga", 0.3333, 0.6667, 0.2315], ["Ga", 0.3333, 0.1667, 0.2315], ["Ga", 0.5, 0.5, 0.2315], ["Ga", 0.6667, 0.8333, 0.2315], ["Ga", 0.5, 0.0, 0.2315], ["Ga", 0.6667, 0.3333, 0.2315], ["Ga", 0.8333, 0.6667, 0.2315], ["Ga", 0.8333, 0.1667, 0.2315], ["N", 0.1667, 0.6667, 0.2457], ["N", 0.3333, 1.0, 0.2457], ["N", 0.1667, 0.1667, 0.2457], ["N", 0.3333, 0.5, 0.2457], ["N", 0.5, 0.8333, 0.2457], ["N", 0.5, 0.3333, 0.2457], ["N", 0.6667, 0.6667, 0.2457], ["N", 0.8333, 1.0, 0.2457], ["N", 0.6667, 0.1667, 0.2457], ["N", 0.8333, 0.5, 0.2457], ["N", 0.0, 0.8333, 0.2457], ["N", 1.0, 0.3333, 0.2457], ["H", 0.3333, 1.0, 0.2685], ["H", 0.1667, 0.1667, 0.2685], ["H", 0.3333, 0.5, 0.2685], ["H", 0.5, 0.8333, 0.2685], ["H", 0.6667, 0.6667, 0.2685], ["H", 0.6667, 0.1667, 0.2685], ["H", 0.8333, 0.5, 0.2685], ["H", 0.0, 0.8333, 0.2685], ["H", 1.0, 0.3333, 0.2685], ["N", 0.8429, 0.2038, 0.6656], ["Hf", 0.6799, 0.6466, 0.6898], ["N", 0.8305, 0.3705, 0.844], ["O", 0.1515, 0.854, 0.9626], ["O", 0.1552, 0.0476, 0.7271], ["O", 0.5692, 0.6729, 0.9033], ["O", 0.8574, 0.0418, 0.8901], ["O", 0.6101, 0.2783, 0.6612], ["N", 0.4506, 0.4044, 0.7704], ["O", 0.0095, 0.0039, 0.6657], ["O", 0.7381, 0.0972, 0.8447], ["O", 0.6892, 0.8188, 0.96], ["O", 0.17, 0.6964, 0.8435], ["Hf", 0.321, 0.4788, 0.9327], ["O", 0.6343, 0.486, 0.8543], ["Hf", 0.8335, 0.7363, 0.8292], ["O", 0.8787, 0.3329, 0.7169], ["O", 0.3561, 0.3057, 0.7103], ["Hf", 0.2696, 0.6587, 0.7616], ["O", 0.837, 0.6722, 0.6671], ["O", 0.1526, 0.3697, 0.9585], ["Hf", 0.9676, 0.3663, 0.9336], ["O", 0.1958, 0.041, 0.7873], ["O", 0.9577, 0.5305, 0.9087], ["Hf", 0.2695, 0.3331, 0.7452], ["Hf", 0.4951, 0.4212, 0.8158], ["Hf", 0.5135, 0.8335, 0.6918], ["O", 0.7408, 0.6087, 0.734], ["O", 0.5335, 0.4811, 0.6677], ["O", 0.4701, 0.9825, 0.9579], ["O", 0.0215, 0.8124, 0.7528], ["Hf", 0.6397, 0.1302, 0.933], ["Hf", 0.1173, 0.0542, 0.8284], ["O", 0.2626, 0.8337, 0.7788], ["Al", 0.5276, 0.5271, 0.8789], ["O", 0.3564, 0.6656, 0.9543], ["O", 0.752, 0.386, 0.7713], ["Hf", 0.0054, 0.991, 0.7618], ["O", 0.0299, 0.1711, 0.8416], ["Hf", 0.5565, 0.302, 0.7549], ["N", 0.4381, 0.0811, 0.7551], ["Hf", 0.3977, 0.7825, 0.915], ["O", 0.9196, 0.6355, 0.7994], ["Hf", 0.1366, 0.8354, 0.8702], ["O", 0.6694, 0.4884, 0.9108], ["O", 0.3821, 0.8309, 0.7284], ["Hf", 0.7206, 0.2172, 0.8098], ["Hf", 0.5053, 0.3329, 0.934], ["O", 0.34, 0.1774, 0.9593], ["Hf", 0.9483, 0.291, 0.7545], ["O", 0.66, 0.6253, 0.8006], ["Hf", 0.6904, 0.672, 0.9371], ["O", 0.5962, 0.3053, 0.7126], ["O", 0.0011, 0.022, 0.9562], ["Hf", 0.3013, 0.6155, 0.852], ["O", 0.645, 0.3007, 0.9592], ["O", 0.9417, 0.9156, 0.8045], ["O", 0.5951, 0.955, 0.9101], ["O", 0.9477, 0.3205, 0.8025], ["Al", 0.1617, 0.6712, 0.6845], ["O", 0.0203, 0.5345, 0.9622], ["O", 0.4491, 0.804, 0.8672], ["O", 0.56, 0.7003, 0.7181], ["Hf", 0.1443, 0.3342, 0.8129], ["Hf", 0.7946, 0.4674, 0.8783], ["O", 0.7125, 0.7882, 0.8513], ["Hf", 0.9836, 0.9878, 0.9136], ["O", 0.4857, 0.1543, 0.9131], ["O", 0.2615, 0.9894, 0.8412], ["O", 0.3263, 0.176, 0.6642], ["O", 0.2895, 0.5811, 0.8982], ["Hf", 0.2283, 0.9046, 0.7378], ["O", 0.8973, 0.7773, 0.9159], ["Hf", 0.3697, 0.0326, 0.8008], ["O", 0.0454, 0.5022, 0.6696], ["Hf", 0.0073, 0.6887, 0.9381], ["O", 0.0543, 0.3072, 0.904], ["O", 0.1454, 0.3157, 0.6658], ["O", 0.0417, 0.5219, 0.7696], ["O", 0.5363, 0.9989, 0.6668], ["Hf", 0.2901, 0.0042, 0.9316], ["Al", 0.4838, 0.3073, 0.6826], ["O", 0.9977, 0.8978, 0.8571], ["O", 0.6439, 0.0145, 0.7176], ["O", 0.6466, 0.7929, 0.6665], ["Hf", 0.0058, 0.5286, 0.8198], ["O", 0.1245, 0.6838, 0.7245], ["Hf", 0.1545, 0.155, 0.6872], ["O", 0.7976, 0.8841, 0.7549], ["Hf", 0.5541, 0.9706, 0.7583], ["O", 0.8346, 0.6411, 0.9633], ["O", 0.1013, 0.431, 0.8503], ["O", 0.9264, 0.6503, 0.8585], ["Hf", 0.6678, 0.9212, 0.8687], ["O", 0.1693, 0.8202, 0.6701], ["O", 0.8258, 0.1974, 0.9584], ["O", 0.543, 0.0151, 0.8042], ["Hf", 0.9261, 0.2449, 0.8676], ["O", 0.3305, 0.6923, 0.671], ["N", 0.4989, 0.4979, 0.9575], ["Hf", 0.6892, 0.1875, 0.69], ["O", 0.492, 0.7638, 0.772], ["O", 0.2454, 0.554, 0.8048], ["Al", 0.0013, 0.3271, 0.6853], ["O", 0.7579, 0.1389, 0.7695], ["O", 0.7925, 0.2711, 0.903], ["Hf", 0.9144, 0.6005, 0.7545], ["O", 0.256, 0.4999, 0.74], ["N", 0.17, 0.0198, 0.9016], ["O", 0.5335, 0.249, 0.8091], ["N", 0.2295, 0.8077, 0.9096], ["O", 0.2878, 0.2738, 0.8242], ["N", 0.0875, 0.2148, 0.774], ["Hf", 0.6348, 0.6984, 0.7596], ["O", 0.0554, 0.2442, 0.7175], ["O", 0.4277, 0.5294, 0.8468], ["O", 0.3964, 0.3882, 0.9032]]}, "structure_after_r2scan": {"lattice_angstrom": [[9.567, 5.524, 0.0], [-9.567, 5.524, 0.0], [0.0, 0.0, 44.88]], "sites_fractional": [["Ga", 0.0044, 0.4962, 0.6269], ["Ga", 0.1688, 0.8349, 0.6286], ["Ga", 0.9995, 0.9972, 0.6249], ["Ga", 0.1662, 0.3312, 0.6243], ["Ga", 0.3337, 0.6682, 0.6273], ["Ga", 0.3333, 0.1648, 0.6229], ["Ga", 0.5054, 0.4975, 0.6249], ["Ga", 0.6687, 0.8299, 0.6246], ["Ga", 0.506, 0.0017, 0.6254], ["Ga", 0.6642, 0.3263, 0.6225], ["Ga", 0.8399, 0.6671, 0.6258], ["Ga", 0.8361, 0.1682, 0.6253], ["N", 0.168, 0.6666, 0.6123], ["N", 0.336, 0.9978, 0.612], ["N", 0.1665, 0.1654, 0.6099], ["N", 0.3379, 0.5021, 0.6132], ["N", 0.5006, 0.8305, 0.6117], ["N", 0.4992, 0.3326, 0.6092], ["N", 0.6703, 0.664, 0.6108], ["N", 0.8329, 0.9979, 0.6113], ["N", 0.6684, 0.1629, 0.609], ["N", 0.8365, 0.4969, 0.6126], ["N", 0.0045, 0.8328, 0.6112], ["N", 0.0039, 0.3351, 0.6098], ["Ga", 0.1667, 0.6669, 0.5684], ["Ga", 0.3334, 0.9987, 0.568], ["Ga", 0.1661, 0.1665, 0.567], ["Ga", 0.334, 0.5008, 0.5682], ["Ga", 0.4998, 0.8329, 0.5679], ["Ga", 0.4997, 0.3334, 0.5665], ["Ga", 0.6674, 0.6664, 0.5674], ["Ga", 0.8333, 0.0001, 0.5677], ["Ga", 0.6668, 0.1655, 0.5667], ["Ga", 0.8347, 0.5, 0.5681], ["Ga", 0.0012, 0.8334, 0.5679], ["Ga", 0.0001, 0.3339, 0.5672], ["N", 0.0, 0.5, 0.553], ["N", 0.1667, 0.8333, 0.553], ["N", 0.0, 0.0, 0.553], ["N", 0.1667, 0.3333, 0.553], ["N", 0.3333, 0.6667, 0.553], ["N", 0.3333, 0.1667, 0.553], ["N", 0.5, 0.5, 0.553], ["N", 0.6667, 0.8333, 0.553], ["N", 0.5, 0.0, 0.553], ["N", 0.6667, 0.3333, 0.553], ["N", 0.8333, 0.6667, 0.553], ["N", 0.8333, 0.1667, 0.553], ["Ga", 0.0, 0.5, 0.5094], ["Ga", 0.1667, 0.8333, 0.5094], ["Ga", 0.0, 0.0, 0.5094], ["Ga", 0.1667, 0.3333, 0.5094], ["Ga", 0.3333, 0.6667, 0.5094], ["Ga", 0.3333, 0.1667, 0.5094], ["Ga", 0.5, 0.5, 0.5094], ["Ga", 0.6667, 0.8333, 0.5094], ["Ga", 0.5, 0.0, 0.5094], ["Ga", 0.6667, 0.3333, 0.5094], ["Ga", 0.8333, 0.6667, 0.5094], ["Ga", 0.8333, 0.1667, 0.5094], ["N", 0.1667, 0.6667, 0.4952], ["N", 0.3333, 1.0, 0.4952], ["N", 0.1667, 0.1667, 0.4952], ["N", 0.3333, 0.5, 0.4952], ["N", 0.5, 0.8333, 0.4952], ["N", 0.5, 0.3333, 0.4952], ["N", 0.6667, 0.6667, 0.4952], ["N", 0.8333, 1.0, 0.4952], ["N", 0.6667, 0.1667, 0.4952], ["N", 0.8333, 0.5, 0.4952], ["N", 0.0, 0.8333, 0.4952], ["N", 1.0, 0.3333, 0.4952], ["Ga", 0.1667, 0.6667, 0.4516], ["Ga", 0.3333, 1.0, 0.4516], ["Ga", 0.1667, 0.1667, 0.4516], ["Ga", 0.3333, 0.5, 0.4516], ["Ga", 0.5, 0.8333, 0.4516], ["Ga", 0.5, 0.3333, 0.4516], ["Ga", 0.6667, 0.6667, 0.4516], ["Ga", 0.8333, 1.0, 0.4516], ["Ga", 0.6667, 0.1667, 0.4516], ["Ga", 0.8333, 0.5, 0.4516], ["Ga", 0.0, 0.8333, 0.4516], ["Ga", 1.0, 0.3333, 0.4516], ["N", 0.0, 0.5, 0.4373], ["N", 0.1667, 0.8333, 0.4373], ["N", 0.0, 0.0, 0.4373], ["N", 0.1667, 0.3333, 0.4373], ["N", 0.3333, 0.6667, 0.4373], ["N", 0.3333, 0.1667, 0.4373], ["N", 0.5, 0.5, 0.4373], ["N", 0.6667, 0.8333, 0.4373], ["N", 0.5, 0.0, 0.4373], ["N", 0.6667, 0.3333, 0.4373], ["N", 0.8333, 0.6667, 0.4373], ["N", 0.8333, 0.1667, 0.4373], ["Ga", 0.0, 0.5, 0.3937], ["Ga", 0.1667, 0.8333, 0.3937], ["Ga", 0.0, 0.0, 0.3937], ["Ga", 0.1667, 0.3333, 0.3937], ["Ga", 0.3333, 0.6667, 0.3937], ["Ga", 0.3333, 0.1667, 0.3937], ["Ga", 0.5, 0.5, 0.3937], ["Ga", 0.6667, 0.8333, 0.3937], ["Ga", 0.5, 0.0, 0.3937], ["Ga", 0.6667, 0.3333, 0.3937], ["Ga", 0.8333, 0.6667, 0.3937], ["Ga", 0.8333, 0.1667, 0.3937], ["N", 0.1667, 0.6667, 0.3794], ["N", 0.3333, 1.0, 0.3794], ["N", 0.1667, 0.1667, 0.3794], ["N", 0.3333, 0.5, 0.3794], ["N", 0.5, 0.8333, 0.3794], ["N", 0.5, 0.3333, 0.3794], ["N", 0.6667, 0.6667, 0.3794], ["N", 0.8333, 1.0, 0.3794], ["N", 0.6667, 0.1667, 0.3794], ["N", 0.8333, 0.5, 0.3794], ["N", 0.0, 0.8333, 0.3794], ["N", 1.0, 0.3333, 0.3794], ["H", 0.3333, 1.0, 0.3567], ["H", 0.1667, 0.1667, 0.3567], ["H", 0.3333, 0.5, 0.3567], ["H", 0.5, 0.8333, 0.3567], ["H", 0.6667, 0.6667, 0.3567], ["H", 0.6667, 0.1667, 0.3567], ["H", 0.8333, 0.5, 0.3567], ["H", 0.0, 0.8333, 0.3567], ["H", 1.0, 0.3333, 0.3567], ["Ga", 0.0019, 0.5059, 0.0029], ["Ga", 0.1644, 0.8379, 0.0027], ["Ga", 0.9978, 0.0029, 0.9965], ["Ga", 0.162, 0.3366, 0.9993], ["Ga", 0.336, 0.6686, 0.9967], ["Ga", 0.3317, 0.1709, 0.0005], ["Ga", 0.4976, 0.5011, 0.9993], ["Ga", 0.6684, 0.8351, 0.9997], ["Ga", 0.493, 0.9967, 0.9996], ["Ga", 0.6645, 0.3318, 0.9998], ["Ga", 0.8303, 0.6641, 0.0037], ["Ga", 0.8303, 0.1689, 0.9997], ["N", 0.1729, 0.6728, 0.0142], ["N", 0.3322, 0.0042, 0.0147], ["N", 0.1633, 0.1697, 0.013], ["N", 0.3305, 0.5021, 0.0134], ["N", 0.4991, 0.833, 0.013], ["N", 0.5, 0.3355, 0.0144], ["N", 0.6636, 0.6664, 0.0151], ["N", 0.8339, 0.0044, 0.0133], ["N", 0.6616, 0.1634, 0.0139], ["N", 0.8305, 0.4961, 0.0156], ["N", 0.9959, 0.8369, 0.0148], ["N", 0.9964, 0.3346, 0.0144], ["Ga", 0.1691, 0.6678, 0.0579], ["Ga", 0.3341, 0.0013, 0.0581], ["Ga", 0.1657, 0.1668, 0.057], ["Ga", 0.3331, 0.5007, 0.0571], ["Ga", 0.4996, 0.8328, 0.0571], ["Ga", 0.5003, 0.334, 0.0577], ["Ga", 0.6654, 0.6664, 0.0581], ["Ga", 0.8339, 0.0006, 0.0571], ["Ga", 0.666, 0.1661, 0.0575], ["Ga", 0.8323, 0.4986, 0.0587], ["Ga", 0.9994, 0.8349, 0.0581], ["Ga", 0.9996, 0.3328, 0.058], ["N", 0.0, 0.5, 0.0721], ["N", 0.1667, 0.8333, 0.0721], ["N", 0.0, 0.0, 0.0721], ["N", 0.1667, 0.3333, 0.0721], ["N", 0.3333, 0.6667, 0.0721], ["N", 0.3333, 0.1667, 0.0721], ["N", 0.5, 0.5, 0.0721], ["N", 0.6667, 0.8333, 0.0721], ["N", 0.5, 0.0, 0.0721], ["N", 0.6667, 0.3333, 0.0721], ["N", 0.8333, 0.6667, 0.0721], ["N", 0.8333, 0.1667, 0.0721], ["Ga", 0.0, 0.5, 0.1157], ["Ga", 0.1667, 0.8333, 0.1157], ["Ga", 0.0, 0.0, 0.1157], ["Ga", 0.1667, 0.3333, 0.1157], ["Ga", 0.3333, 0.6667, 0.1157], ["Ga", 0.3333, 0.1667, 0.1157], ["Ga", 0.5, 0.5, 0.1157], ["Ga", 0.6667, 0.8333, 0.1157], ["Ga", 0.5, 0.0, 0.1157], ["Ga", 0.6667, 0.3333, 0.1157], ["Ga", 0.8333, 0.6667, 0.1157], ["Ga", 0.8333, 0.1667, 0.1157], ["N", 0.1667, 0.6667, 0.13], ["N", 0.3333, 1.0, 0.13], ["N", 0.1667, 0.1667, 0.13], ["N", 0.3333, 0.5, 0.13], ["N", 0.5, 0.8333, 0.13], ["N", 0.5, 0.3333, 0.13], ["N", 0.6667, 0.6667, 0.13], ["N", 0.8333, 1.0, 0.13], ["N", 0.6667, 0.1667, 0.13], ["N", 0.8333, 0.5, 0.13], ["N", 0.0, 0.8333, 0.13], ["N", 1.0, 0.3333, 0.13], ["Ga", 0.1667, 0.6667, 0.1736], ["Ga", 0.3333, 1.0, 0.1736], ["Ga", 0.1667, 0.1667, 0.1736], ["Ga", 0.3333, 0.5, 0.1736], ["Ga", 0.5, 0.8333, 0.1736], ["Ga", 0.5, 0.3333, 0.1736], ["Ga", 0.6667, 0.6667, 0.1736], ["Ga", 0.8333, 1.0, 0.1736], ["Ga", 0.6667, 0.1667, 0.1736], ["Ga", 0.8333, 0.5, 0.1736], ["Ga", 0.0, 0.8333, 0.1736], ["Ga", 1.0, 0.3333, 0.1736], ["N", 0.0, 0.5, 0.1879], ["N", 0.1667, 0.8333, 0.1879], ["N", 0.0, 0.0, 0.1879], ["N", 0.1667, 0.3333, 0.1879], ["N", 0.3333, 0.6667, 0.1879], ["N", 0.3333, 0.1667, 0.1879], ["N", 0.5, 0.5, 0.1879], ["N", 0.6667, 0.8333, 0.1879], ["N", 0.5, 0.0, 0.1879], ["N", 0.6667, 0.3333, 0.1879], ["N", 0.8333, 0.6667, 0.1879], ["N", 0.8333, 0.1667, 0.1879], ["Ga", 0.0, 0.5, 0.2315], ["Ga", 0.1667, 0.8333, 0.2315], ["Ga", 0.0, 0.0, 0.2315], ["Ga", 0.1667, 0.3333, 0.2315], ["Ga", 0.3333, 0.6667, 0.2315], ["Ga", 0.3333, 0.1667, 0.2315], ["Ga", 0.5, 0.5, 0.2315], ["Ga", 0.6667, 0.8333, 0.2315], ["Ga", 0.5, 0.0, 0.2315], ["Ga", 0.6667, 0.3333, 0.2315], ["Ga", 0.8333, 0.6667, 0.2315], ["Ga", 0.8333, 0.1667, 0.2315], ["N", 0.1667, 0.6667, 0.2457], ["N", 0.3333, 1.0, 0.2457], ["N", 0.1667, 0.1667, 0.2457], ["N", 0.3333, 0.5, 0.2457], ["N", 0.5, 0.8333, 0.2457], ["N", 0.5, 0.3333, 0.2457], ["N", 0.6667, 0.6667, 0.2457], ["N", 0.8333, 1.0, 0.2457], ["N", 0.6667, 0.1667, 0.2457], ["N", 0.8333, 0.5, 0.2457], ["N", 0.0, 0.8333, 0.2457], ["N", 1.0, 0.3333, 0.2457], ["H", 0.3333, 1.0, 0.2685], ["H", 0.1667, 0.1667, 0.2685], ["H", 0.3333, 0.5, 0.2685], ["H", 0.5, 0.8333, 0.2685], ["H", 0.6667, 0.6667, 0.2685], ["H", 0.6667, 0.1667, 0.2685], ["H", 0.8333, 0.5, 0.2685], ["H", 0.0, 0.8333, 0.2685], ["H", 1.0, 0.3333, 0.2685], ["N", 0.8433, 0.2081, 0.6652], ["Hf", 0.6803, 0.6473, 0.6899], ["N", 0.8256, 0.3689, 0.844], ["O", 0.1501, 0.8502, 0.9619], ["O", 0.1504, 0.0448, 0.7262], ["O", 0.5657, 0.6745, 0.9032], ["O", 0.859, 0.0452, 0.8897], ["O", 0.605, 0.2738, 0.6608], ["N", 0.4538, 0.4163, 0.7696], ["O", 0.0123, 0.0075, 0.6652], ["O", 0.7379, 0.0976, 0.844], ["O", 0.6839, 0.8208, 0.9596], ["O", 0.1738, 0.699, 0.8418], ["Hf", 0.3128, 0.4749, 0.9318], ["O", 0.6361, 0.4884, 0.8533], ["Hf", 0.8335, 0.7371, 0.829], ["O", 0.8796, 0.3366, 0.7164], ["O", 0.3577, 0.3067, 0.7109], ["Hf", 0.2718, 0.6618, 0.7625], ["O", 0.8355, 0.6736, 0.6665], ["O", 0.1467, 0.3677, 0.9584], ["Hf", 0.9629, 0.368, 0.9333], ["O", 0.194, 0.0454, 0.7873], ["O", 0.956, 0.5344, 0.9083], ["Hf", 0.2718, 0.3459, 0.7445], ["Hf", 0.4937, 0.4257, 0.8157], ["Hf", 0.5139, 0.8338, 0.692], ["O", 0.7411, 0.6096, 0.7338], ["O", 0.5347, 0.4816, 0.6674], ["O", 0.4722, 0.985, 0.9579], ["O", 0.0217, 0.8143, 0.7528], ["Hf", 0.6373, 0.131, 0.9326], ["Hf", 0.1161, 0.0558, 0.8289], ["O", 0.2641, 0.8382, 0.7782], ["Al", 0.5309, 0.5258, 0.8797], ["O", 0.3528, 0.6633, 0.9538], ["O", 0.7526, 0.3869, 0.7701], ["Hf", 0.0063, 0.9928, 0.7619], ["O", 0.0278, 0.1727, 0.8411], ["Hf", 0.5554, 0.307, 0.7546], ["N", 0.436, 0.0844, 0.7539], ["Hf", 0.4006, 0.7824, 0.9145], ["O", 0.9157, 0.6367, 0.7987], ["Hf", 0.14, 0.8349, 0.8691], ["O", 0.6585, 0.4907, 0.9089], ["O", 0.3813, 0.8329, 0.7277], ["Hf", 0.7179, 0.2181, 0.8095], ["Hf", 0.5003, 0.3316, 0.9338], ["O", 0.3371, 0.1762, 0.9591], ["Hf", 0.9454, 0.295, 0.7546], ["O", 0.6603, 0.6294, 0.8007], ["Hf", 0.6841, 0.6728, 0.9373], ["O", 0.5977, 0.3087, 0.7123], ["O", 0.0, 0.018, 0.956], ["Hf", 0.3028, 0.6155, 0.8517], ["O", 0.6454, 0.3063, 0.9585], ["O", 0.9418, 0.9173, 0.8046], ["O", 0.5952, 0.9591, 0.9092], ["O", 0.9446, 0.3237, 0.8023], ["Al", 0.1637, 0.6733, 0.6844], ["O", 0.014, 0.5347, 0.9621], ["O", 0.4511, 0.8048, 0.8663], ["O", 0.5612, 0.7018, 0.7178], ["Hf", 0.1416, 0.3357, 0.8123], ["Hf", 0.7917, 0.4671, 0.878], ["O", 0.7144, 0.7908, 0.8514], ["Hf", 0.9802, 0.9843, 0.9133], ["O", 0.483, 0.155, 0.9127], ["O", 0.2618, 0.9918, 0.8408], ["O", 0.3252, 0.1805, 0.664], ["O", 0.2881, 0.5816, 0.8976], ["Hf", 0.2266, 0.9051, 0.7371], ["O", 0.8895, 0.7736, 0.9153], ["Hf", 0.3684, 0.0368, 0.8001], ["O", 0.0477, 0.505, 0.6692], ["Hf", 0.0002, 0.6882, 0.9381], ["O", 0.0547, 0.315, 0.9038], ["O", 0.1444, 0.3165, 0.6653], ["O", 0.0445, 0.5271, 0.7701], ["O", 0.5386, 0.9987, 0.6663], ["Hf", 0.2882, 0.0027, 0.9311], ["Al", 0.4835, 0.3083, 0.6828], ["O", 0.9985, 0.8954, 0.8569], ["O", 0.6438, 0.0153, 0.7173], ["O", 0.6458, 0.7923, 0.666], ["Hf", 0.999, 0.5312, 0.8205], ["O", 0.122, 0.6857, 0.7239], ["Hf", 0.1536, 0.1572, 0.6877], ["O", 0.7986, 0.8833, 0.7547], ["Hf", 0.5533, 0.9738, 0.7579], ["O", 0.8276, 0.6392, 0.963], ["O", 0.0989, 0.4341, 0.8494], ["O", 0.9287, 0.6456, 0.857], ["Hf", 0.669, 0.9241, 0.8683], ["O", 0.1715, 0.8214, 0.6693], ["O", 0.8225, 0.197, 0.958], ["O", 0.5405, 0.0184, 0.8035], ["Hf", 0.9258, 0.2471, 0.8671], ["O", 0.332, 0.6947, 0.6704], ["N", 0.4938, 0.4969, 0.957], ["Hf", 0.689, 0.1883, 0.6899], ["O", 0.4941, 0.7682, 0.7714], ["O", 0.2563, 0.5529, 0.8039], ["Al", 0.002, 0.3304, 0.6853], ["O", 0.7552, 0.1413, 0.769], ["O", 0.7899, 0.2751, 0.9028], ["Hf", 0.9161, 0.603, 0.754], ["O", 0.2615, 0.5132, 0.7376], ["N", 0.1665, 0.0167, 0.9013], ["O", 0.5324, 0.2547, 0.8074], ["N", 0.2368, 0.8125, 0.9081], ["O", 0.285, 0.2756, 0.8231], ["N", 0.0876, 0.2222, 0.7727], ["Hf", 0.6335, 0.6985, 0.7596], ["O", 0.0576, 0.2516, 0.717], ["O", 0.4285, 0.5291, 0.8477], ["O", 0.3908, 0.3856, 0.903]]}, "definitions": "The barrier for holes is the channel's valence edge less the insulator's, and that for electrons is the insulator's conduction edge less the channel's. By our own rule, the glass's valence edge passes over one filled level for every 20 anions, which in oxides usually puts it 0.2 to 0.7 eV under the highest, and with nitrogen can put it further. Its conduction edge passes over up to as many empty levels that are spread over fewer than ten atoms.", "run_times": ["r²SCAN and HSE06 on the channel's crystal (4 atoms): 11 s on 16 vCPUs (Intel Xeon).", "melt, quench and vibrations of the glass with PET-MAD, 6 runs (103 atoms): 1,560 to 2,195 s each on 4 vCPUs (AMD EPYC).", "r²SCAN relaxation of the glass in the DFT code, 6 runs (103 atoms): 261 to 811 s each on 16 vCPUs (Intel Xeon).", "levels of the glass in the DFT code, once with HSE06 and twice with dielectric-dependent PBE0, 6 runs (103 atoms): 676 to 2,539 s each on 16 vCPUs (Intel Xeon).", "melt and quench of the insulator on the channel with PET-MAD, 10 runs (285 atoms): 1,154 to 3,133 s each on 16 vCPUs (AMD EPYC).", "r²SCAN relaxation of the stack in the DFT code, 10 runs (375 atoms): 382 to 754 s each on 16 vCPUs (Intel Xeon)."]}